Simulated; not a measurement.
{"formula": "La6RhIn3", "space_group": "Pnnm", "property": "orbital make-up of the electronic states", "method": {"name": "r²SCAN, with Löwdin's projections of the states", "program": "our DFT code", "known_error": "In our tests on 61 crystals, our DFT code and VASP agreed within 0.05 eV on a centre and 1 point on a share nine times in ten, but another choice of orbitals often changes a share by 10 to 60% of itself, and typically moves a centre by 0.1 eV, or by 0.3 for an early metal's d and 0.7 for a metal's p."}, "notes": ["Our DFT code projects the states on free atoms' orbitals, made orthogonal by Löwdin's method, and our own script averages over energy, so counts and shares are approximate.", "A shell's centre is the mean energy of the middle 80% of its filled states, over all its element's atoms, and its marks are the means around their 10% and 90% points. Its count includes its share of the bonds, so a formally empty shell has one too.", "Energies are from the Fermi level, and states are counted down to −12 eV, or −17 for La 5d, In 5s and In 5p. A shell may have gaps between its marks, so its centre is a mean and needn't be a level. Weight in a distant band can pull a mark far out, and the centre too.", "Densities of states are of both spins, and are converged to about 5%, except beside narrow peaks and in dips. Those at the Fermi level are averaged over about 0.1 eV, so beside a steep edge they take in its tail.", "The rest of the states lies in shells that aren't named, such as most elements' outer s, or in no orbital, as between the atoms. Most metals' empty p shells aren't projected on, so their neighbours' counts and shares take in part of that weight.", "The d shell of La is wide enough to take in part of the neighbours' states, so its weight in the filled states and at the Fermi level can be too high.", "The f shell of La is empty in the free atom, so its count is mixed in from other states, and its weight in the filled states and at the Fermi level depends much on the projection.", "These states are calculated without spin–orbit coupling, which would split In 5p."], "values": {"filled_shells": {"La 5d": {"electrons_per_atom": 2.1, "centre_eV": -1.53, "lower_mark_eV": -4.2, "upper_mark_eV": -0.3}, "La 4f": {"electrons_per_atom": 0.2, "centre_eV": -1.2, "lower_mark_eV": -3.1, "upper_mark_eV": -0.2}, "Rh 4d": {"electrons_per_atom": 8.2, "centre_eV": -2.7, "lower_mark_eV": -3.1, "upper_mark_eV": -1.8}, "In 5s": {"electrons_per_atom": 1.2, "centre_eV": -5.19, "lower_mark_eV": -5.8, "upper_mark_eV": -4.0}, "In 5p": {"electrons_per_atom": 2.1, "centre_eV": -1.17, "lower_mark_eV": -2.5, "upper_mark_eV": -0.3}}, "states_at_the_fermi_level_per_eV_per_atom": 0.78, "mean_states_per_eV_per_atom_in_ranges_from_the_fermi_level": {"−1.5 to 0 eV": 0.94, "−0.3 to 0 eV": 0.85, "0 to 0.3 eV": 0.72, "0 to 1.5 eV": 1.14}, "shares_at_the_fermi_level_percent": {"La 5d": 60, "In 5p": 21, "La 4f": 8, "Rh 4d": 3, "In 5s": 1, "the rest": 7}, "states_at_the_fermi_level_per_eV_per_atom_of_its_element": {"La 5d": 0.79, "La 4f": 0.11, "Rh 4d": 0.21, "In 5s": 0.018, "In 5p": 0.56}}, "structure": {"cell": {"a": 9.486, "b": 11.67, "c": 5.682}, "sites": [["La", "4g", 0.0073, 0.2329, 0], ["La", "4g", 0.3113, 0.9456, 0], ["La", "4g", 0.3449, 0.5636, 0], ["Rh", "2a", 0, 0, 0], ["In", "2c", 0, 0.5, 0], ["In", "4g", 0.3442, 0.247, 0]], "relaxed_in": "r²SCAN", "starting_structure": "a calculated one from the Alexandria database"}, "ground_state": {"method": "r²SCAN", "program": "our DFT code", "energy_above_hull_meV_per_atom": 72, "magnetic_order": "none"}, "notes_on_the_results": {"notes": ["Within 1.5 eV of the Fermi level the density of states, per eV and atom and averaged over about 0.1 eV, is highest (2.20) at the upper end of that range. Within 1.5 eV of the Fermi level it is lowest (0.56) at −1.45 eV.", "The remaining notes are on the crystal's structure and ground state.", "The crystal's relaxation began in space group P2_1/c with 20 atoms in the primitive cell, and ended within 0.03 Å of the higher symmetry of space group Pnnm."]}, "run_times": {"this_property": ["Our DFT code, r²SCAN single point with density of states (20 atoms, 72 k-points, 504-point k-mesh for the density of states): 5.0 min on 16 vCPUs (Intel Xeon)."]}}